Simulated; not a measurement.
{"formula": "ScFeB4", "space_group": "Pbam", "property": "orbital make-up of the electronic states", "method": {"name": "r²SCAN, with Löwdin's projections of the states", "program": "our DFT code", "known_error": "In our tests on 61 crystals, our DFT code and VASP agreed within 0.05 eV on a centre and 1 point on a share nine times in ten, but another choice of orbitals often changes a share by 10 to 60% of itself, and typically moves a centre by 0.1 eV, or by 0.3 for an early metal's d and 0.7 for a metal's p."}, "notes": ["Our DFT code projects the states on free atoms' orbitals, made orthogonal by Löwdin's method, and our own script averages over energy, so counts and shares are approximate.", "A shell's centre is the mean energy of the middle 80% of its filled states, over all its element's atoms, and its marks are the means around their 10% and 90% points. Its count includes its share of the bonds, so a formally empty shell has one too.", "Energies are from the Fermi level, and states are counted down to −12 eV, or −17 for Sc 3d and B 2p. A shell may have gaps between its marks, so its centre is a mean and needn't be a level. Weight in a distant band can pull a mark far out, and the centre too.", "Densities of states are of both spins, and are converged to about 5%, except beside narrow peaks and in dips. Those at the Fermi level are averaged over about 0.1 eV, so beside a steep edge they take in its tail.", "The rest of the states lies in shells that aren't named, such as most elements' outer s, or in no orbital, as between the atoms. Most metals' empty p shells aren't projected on, so their neighbours' counts and shares take in part of that weight.", "The d shell of Sc is wide enough to take in part of the neighbours' states, so its weight in the filled states and at the Fermi level can be too high."], "structure": {"cell": {"a": 5.748, "b": 11.096, "c": 3.22}, "sites": [["Sc", "4g", 0.1286, 0.1499, 0], ["Fe", "4g", 0.1345, 0.4108, 0], ["B", "4h", 0.0226, 0.6932, 0.5], ["B", "4h", 0.1136, 0.5477, 0.5], ["B", "4h", 0.1356, 0.969, 0.5], ["B", "4h", 0.2118, 0.8148, 0.5]], "relaxed_in": "r²SCAN", "starting_structure": "a calculated one from the Materials Project"}, "values": {"filled_shells": {"Sc 3d": {"electrons_per_atom": 1.8, "centre_eV": -3.75, "lower_mark_eV": -9.0, "upper_mark_eV": -1.0}, "Fe 3d": {"electrons_per_atom": 6.8, "centre_eV": -2.32, "lower_mark_eV": -5.4, "upper_mark_eV": -0.6}, "B 2p": {"electrons_per_atom": 2.6, "centre_eV": -5.09, "lower_mark_eV": -10.1, "upper_mark_eV": -2.1}}, "states_at_the_fermi_level_per_eV_per_atom": 0.25, "mean_states_per_eV_per_atom_in_ranges_from_the_fermi_level": {"−1.5 to 0 eV": 0.36, "−0.3 to 0 eV": 0.23, "0 to 0.3 eV": 0.35, "0 to 1.5 eV": 0.33}, "shares_at_the_fermi_level_percent": {"Fe 3d": 58, "B 2p": 23, "Sc 3d": 16, "the rest": 3}, "states_at_the_fermi_level_per_eV_per_atom_of_its_element": {"Sc 3d": 0.24, "Fe 3d": 0.86, "B 2p": 0.087}}, "ground_state": {"method": "r²SCAN", "program": "our DFT code", "energy_above_hull_meV_per_atom": 0, "magnetic_order": "none"}, "notes_on_the_results": {"notes": ["Within 1.5 eV of the Fermi level the density of states, per eV and atom and averaged over about 0.1 eV, is highest (0.58) at −1.45 eV. Within 1.5 eV of the Fermi level it is lowest (0.22) at −0.10 eV."]}, "run_times": {"this_property": ["Our DFT code, r²SCAN single point with density of states (24 atoms, 264 k-points, 1,440-point k-mesh for the density of states): 46 s on 16 vCPUs (AMD EPYC)."]}}